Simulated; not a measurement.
{"stack_from_the_bottom_up": "IrAl(110) | about 7.5 O atoms per nm² | IrAl(110)", "subject": "The electrical resistance and the adhesion of a join that holds foreign atoms, such as an etch, a precursor or the air leaves, as at the floor of a via in a chip's wiring.", "series": ["Conductors on both sides of about 7.5 O atoms per nm² (what changes is the conductor)", "O between two crystals of IrAl(110) (what changes is its amount)", "About 7.5 foreign atoms per nm² between two crystals of IrAl(110) (what changes is their element)"], "method": {"structure": "Plane-wave PAW r²SCAN in our DFT code, at 0 K, with a smooth cutoff centred on 570 eV and no spin–orbit coupling. The slab has 111 atoms and 63 Å², with vacuum beyond it and a dipole correction. Its crystals share one plane lattice, at which each bulk was relaxed along the normal. Each lead's outer planes keep that bulk's spacing, and the upper ones move as one block. The rest was relaxed with 12 k-points in the plane and 0.2 eV of Gaussian smearing, without spin.", "search": "The learned potentials PET-MAD-XS and PET-MAD proposed forms, in 1,980 relaxations and short anneals. Those varied each crystal's translation and twin, the foreign atoms' places, those of a compound's unlike atoms, and the number of each lead's atoms at its face (by whole formula units), which come from or go to its bulk. The first, independent searches ended 0.00, 0.19, 0.20 and 0.41 J/m² over PET-MAD's lowest, and others went on from their forms, so a lower one may well exist. r²SCAN relaxed 13 forms, and the lowest that kept both leads' crystals whole is given, whose start PET-MAD had put 0.08 J/m² over its own. The faces, their orientation and the repeat were chosen, and the foreign atoms were kept at the join and from forming a gas's molecules, so their loss wasn't tried.", "resistance": "Landauer transmission at zero bias between two semi-infinite perfect crystals, from plane-wave PAW DFT in our DFT code, in r²SCAN, PBEsol, LAK (the meta-GGA of Lebeda, Aschebrock and Kümmel) and PBEsol+SOC (with spin–orbit coupling), all on one structure. The junction's potential comes from a slab of 211 atoms, with about 15 Å or more of each crystal, k-points that span 38 Å or more, a Gaussian smearing of 0.1 eV and no search for lower electronic states. Each crystal's potential comes from a bulk run of its own. The plane waves fade out smoothly around 570 eV in r²SCAN, 510 eV in PBEsol, 570 eV in LAK and 510 eV in PBEsol+SOC. The conductance per area, G, is averaged over the electrons' energies at 300 K, with the atoms at rest, and is summed over 86 inequivalent k-points in r²SCAN, on a fixed mesh of 14×12. With G₁ and G₂ the perfect crystals' ballistic conductances, the specific resistance is 1/G − (1/G₁ + 1/G₂)/2, a formula that takes the arriving electrons' directions to be randomised. 1 fΩ m² is 10⁻¹⁵ Ω m².", "adhesion": "The work of separation is the least that was found for a cut at the join, with the foreign atoms free to take any place on either face, so a fast crack may need more. The leads' atoms only relax after each such move, though that can rebuild a face. None comes from or goes to the bulk on parting, so the faces keep any vacancies of the join. The potentials relaxed 682 partings, and r²SCAN their best 6. Those came from two independent searches, whose works differed by 0.03 J/m² (1.1%). They tried other places for the foreign atoms only in cuts that ran among them or within about a plane of the nearest, though then from any depth, and only relaxed the other cuts. Each half keeps the stack's plane lattice, and was shaken and relaxed by r²SCAN, with no other search for reconstructions. The energies are single points with 26 k-points and 0.15 eV of smearing, extrapolated to none, each with a search for lower electronic states, which tries other magnetic orders in r²SCAN only. PBEsol and RPBE use r²SCAN's structures, scaled evenly to their own mean volume of the two leads."}, "checks_and_errors": {"resistance": "This method missed its lab check. On sharp joins of 27 pairs of elemental metals, the main method differed from the resistances measured in cold, mostly sputtered multilayers by a factor of 1.8 on average, with 16 too high, and several off by over threefold. A magnet counted by a quarter of the sum of its two spins' resistances. Without the 4 pairs that mix most in those samples the mean factor was 1.6. Where two pairs' measurements differ by over 75%, it ordered them rightly 83% of the time. Through a layer of h-BN it was many orders of magnitude under the one measurement, whose transferred sheet may not have been in clean contact. We found no usable measurement for a conducting liner, a residue or a compound's join. As a second code, SIESTA with TBtrans repeated 88 of our smaller junctions in PBEsol, on the same structures and by the same formula. Of those, 53 had a liner or residue, and 81 were drawn at random. It gave no result on 2 more. It hadn't finished 2 more. Our DFT code's whole resistance differed from SIESTA's by a median 1.9%, and by at most 17%.", "adhesion": "Works of adhesion missed our lab check, on 12 similar pairs, nearly all with Cu. Clean cells at 0 K differed from the measurements, most of which were made hot, by 99% of their size on average (10 too high).", "our_tests_of_these_stacks": "In 12 stacks, longer leads with refined k-points moved the resistance by under 4%, but by 9% through graphene. In eight, denser k-points moved the work by under 1%. The structure is far less sure. Nearly tied forms have differed twofold in resistance. In ten such joins a repeat of 1.6 to 2 times the area, with nearly the same amount, changed the resistance by a median 11% and by up to 33%. It changed the work by a median 11% and by up to 43%, except that the weakest join's doubled. Those changes include any misses of the searches. In 12 drawn at random, a search of twice the effort from another seed ended over 0.01 J/m² lower twice and higher twice, by up to 0.09 J/m² (about 4% of a typical work). ", "limits": "A join with foreign atoms is in the lowest form that was found with the conductors' faces free to rearrange, and not as a process would leave it. Leads of one conductor are aligned or twinned, so their clean join has no ordinary grain boundary and little or no resistance, whereas two conductors' has its own. The repeat is too small for wide islands. Semilocal functionals can make an oxide or a halide conduct too well."}, "layers_in_r²SCAN": {"lower IrAl": {"crystal": "CsCl type", "surface_cells": 5, "principal_strains_in_the_plane_percent": [0.0, 0.0], "strain_along_the_normal_percent": 0.0}, "O": {"atoms": {"O": 5}, "atoms_per_nm2": 7.9, "range_of_their_heights_A": 2.05}, "upper IrAl": {"crystal": "CsCl type", "surface_cells": 5, "principal_strains_in_the_plane_percent": [0.0, 0.0], "strain_along_the_normal_percent": 0.0, "least_angle_between_its_closest_rows_and_those_of_the_crystal_below_deg": 0}, "the_conductor's_atoms_at_the_join_beyond_two_perfect_faces": 6}, "resistance": {"by_method": {"r²SCAN": {"specific_resistance_fOhm_m2": 11.1, "conductance_per_fOhm_m2": 0.06988, "perfect_crystal's_ballistic_conductance_per_fOhm_m2": 0.308, "percent_of_channels_reflected": 77.3, "change_in_the_resistance_on_every_other_k_point_percent": -5.9}, "PBEsol": {"specific_resistance_fOhm_m2": 10.1, "conductance_per_fOhm_m2": 0.07558, "perfect_crystal's_ballistic_conductance_per_fOhm_m2": 0.321, "percent_of_channels_reflected": 76.5, "change_in_the_resistance_on_every_other_k_point_percent": -5.6}, "LAK": {"specific_resistance_fOhm_m2": 12.7, "conductance_per_fOhm_m2": 0.0616, "perfect_crystal's_ballistic_conductance_per_fOhm_m2": 0.282, "percent_of_channels_reflected": 78.2, "change_in_the_resistance_on_every_other_k_point_percent": -3.1}, "PBEsol+SOC": {"specific_resistance_fOhm_m2": 10.7, "conductance_per_fOhm_m2": 0.07113, "perfect_crystal's_ballistic_conductance_per_fOhm_m2": 0.301, "percent_of_channels_reflected": 76.4, "change_in_the_resistance_on_every_other_k_point_percent": -3.9}}, "range_across_methods_as_percent_of_their_mean": 23.1, "what_it_adds_to_a_via_of_10_by_10_nm_in_r²SCAN_ohm": 111}, "adhesion": {"the weakest cut": {"work_of_separation_J_m2": {"r²SCAN": 2.81, "PBEsol": 2.88, "RPBE": 2.12}, "O_atoms_on_each_half": {"lower": 3, "upper": 2}, "outer_layers_of_each_relaxed_half_ending_at_its_face": {"lower": "5 Al + 5 Ir / 4 Al + 4 Ir + 1 O / 2 O", "upper": "5 Al + 5 Ir / 4 Al + 4 Ir + 1 O / 1 O"}, "work_functions_of_the_parted_faces_in_r²SCAN_eV": {"lower half": 5.12, "upper half": 4.89}}}, "other_low_forms": [{"r²SCAN_energy_over_the_given_form_J_m2": 0.032, "the_conductor's_atoms_at_the_join_beyond_two_perfect_faces": 4, "r²SCAN_specific_resistance_fOhm_m2": 13.9}, {"r²SCAN_energy_over_the_given_form_J_m2": 0.04, "the_conductor's_atoms_at_the_join_beyond_two_perfect_faces": 4, "r²SCAN_specific_resistance_fOhm_m2": 11.5}], "with_copper_for_comparison": {"Cu(111) | about 7.5 O atoms per nm² | Cu(111)": {"specific_resistance_fOhm_m2": {"r²SCAN": 1.27, "PBEsol": 1.19, "LAK": 1.32}, "work_of_separation_J_m2": {"r²SCAN": 1.55, "PBEsol": 1.49, "RPBE": 0.67}}}, "bonds_and_charges_in_r²SCAN": {"O": {"its_atoms": {"O": {"atoms": 5, "mean_bader_charge_e": -1.69}}, "their_neighbours": {"O-O": {"shortest_A": 2.41}, "O-Al": {"shortest_A": 1.76, "within_2.24_A": {"for_each_atom": 3.0, "mean_A": 1.83}}, "O-Ir": {"shortest_A": 2.16, "within_2.48_A": {"for_each_atom": 0.6, "mean_A": 2.27}}}, "the_leads'_atoms_within_its_range_of_heights": {"Al": {"atoms": 4, "mean_bader_charge_e": 2.34}, "Ir": {"atoms": 4, "mean_bader_charge_e": -1.39}}, "the_leads'_atoms_that_it_touches_beyond_that_range": {"Al": {"atoms": 5, "mean_bader_charge_e": 2.35}, "Ir": {"atoms": 2, "mean_bader_charge_e": -1.2}}}, "the leads' deeper relaxed planes": {"lower IrAl": {"Al": {"atoms": 9, "mean_bader_charge_e": 2.3}, "Ir": {"atoms": 10, "mean_bader_charge_e": -2.28}}, "upper IrAl": {"Ir": {"atoms": 10, "mean_bader_charge_e": -2.26}, "Al": {"atoms": 10, "mean_bader_charge_e": 2.33}}}, "net_bader_charge_e_per_nm2": {"O": -13.3}}, "notes": ["From the bottom up, the repeat's layers of atoms around the O are 5 Al + 5 Ir / 5 Al + 5 Ir / 4 Al + 4 Ir + 1 O / 1 O / 4 Al + 4 Ir + 3 O (over 1.1 Å) / 5 Al + 5 Ir, with 2.1, 2.1, 0.9, 1.4 and 2.3 Å between their mean heights. The plane there that the fewest bonds between the leads' atoms cross has 40% as many as in the lower crystal, counting a bond as fading from 2.67 to 2.98 Å.", "r²SCAN found moments of up to 0.5 μB in the lower half, counting the slab's far faces. The other methods' single points lost them, so those moments may be an artefact of r²SCAN."], "structure": {"about": "The relaxed slab. Its first 20 atoms and its next 20 are perfect crystal, which the lower and the upper lead continue.", "cell_A": [[7.3328, 0.0, 0.0], [2.4443, 8.6418, 0.0], [0.0, 0.0, 35.0]], "atoms_A": [["Al", 7.333, 2.593, 8.617], ["Al", 2.444, 6.049, 8.617], ["Al", 2.444, 0.864, 8.617], ["Al", 4.889, 4.321, 8.617], ["Al", 7.333, 7.778, 8.617], ["Ir", 4.889, 1.728, 8.617], ["Ir", 7.333, 5.185, 8.617], ["Ir", 0.0, 0.0, 8.617], ["Ir", 2.444, 3.457, 8.617], ["Ir", 4.889, 6.913, 8.617], ["Al", 6.111, 0.864, 6.5], ["Al", 1.222, 4.321, 6.5], ["Al", 3.666, 7.778, 6.5], ["Al", 3.666, 2.593, 6.5], ["Al", 6.111, 6.049, 6.5], ["Ir", 3.666, 0.0, 6.5], ["Ir", 6.111, 3.457, 6.5], ["Ir", 8.555, 6.913, 6.5], ["Ir", 1.222, 1.728, 6.5], ["Ir", 3.666, 5.185, 6.5], ["Ir", 6.624, 1.945, 25.866], ["Ir", 1.735, 5.402, 25.866], ["Ir", 1.735, 0.217, 25.866], ["Ir", 4.18, 3.673, 25.866], ["Ir", 6.624, 7.13, 25.866], ["Al", 1.735, 2.809, 25.866], ["Al", 4.18, 6.266, 25.866], ["Al", 4.18, 1.081, 25.866], ["Al", 6.624, 4.538, 25.866], ["Al", 9.068, 7.994, 25.866], ["Ir", 7.846, 3.673, 27.983], ["Ir", 2.957, 7.13, 27.983], ["Ir", 2.957, 1.945, 27.983], ["Ir", 5.402, 5.402, 27.983], ["Ir", 5.402, 0.217, 27.983], ["Al", 2.957, 4.538, 27.983], ["Al", 5.402, 7.994, 27.983], ["Al", 5.402, 2.809, 27.983], ["Al", 7.846, 6.266, 27.983], ["Al", 0.513, 1.081, 27.983], ["Al", 6.672, 6.297, 15.13], ["Al", 5.706, 0.818, 14.932], ["Al", 6.984, 4.535, 17.308], ["Al", 3.747, 7.763, 14.938], ["Ir", 3.594, 2.418, 15.197], ["Ir", 3.794, 5.106, 14.726], ["Ir", 1.01, 1.626, 15.068], ["Ir", 6.08, 3.536, 14.985], ["Al", 2.391, 6.107, 12.924], ["Al", 2.49, 0.874, 13.068], ["Al", 4.962, 4.344, 12.776], ["Al", 7.301, 7.796, 12.889], ["Al", 7.358, 2.585, 12.914], ["Ir", 7.364, 5.17, 12.897], ["Ir", 0.011, 0.029, 12.824], ["Ir", 2.496, 3.478, 12.791], ["Ir", 4.834, 6.937, 12.742], ["Ir", 4.88, 1.82, 12.781], ["Al", 1.222, 4.323, 10.746], ["Al", 3.66, 7.798, 10.728], ["Al", 3.666, 2.595, 10.698], ["Al", 6.119, 6.046, 10.74], ["Al", 6.12, 0.872, 10.743], ["Ir", 6.134, 3.459, 10.682], ["Ir", 8.55, 6.915, 10.75], ["Ir", 1.244, 1.75, 10.724], ["Ir", 3.652, 5.174, 10.681], ["Ir", 3.665, 0.013, 10.736], ["Ir", 5.418, 5.417, 19.506], ["Ir", 5.418, 0.2, 19.601], ["Ir", 7.871, 3.668, 19.542], ["Ir", 2.93, 7.11, 19.55], ["Ir", 2.946, 1.929, 19.538], ["Al", 7.826, 6.239, 19.616], ["Al", 0.489, 1.085, 19.615], ["Al", 2.921, 4.55, 19.252], ["Al", 5.475, 7.943, 19.39], ["Al", 5.368, 2.824, 19.481], ["Ir", 6.601, 7.127, 21.662], ["Ir", 6.622, 1.966, 21.69], ["Ir", 1.743, 5.382, 21.651], ["Ir", 1.749, 0.207, 21.669], ["Ir", 4.164, 3.662, 21.636], ["Al", 9.072, 7.994, 21.647], ["Al", 1.745, 2.808, 21.63], ["Al", 4.177, 6.246, 21.59], ["Al", 4.176, 1.09, 21.618], ["Al", 6.611, 4.531, 21.614], ["Ir", 5.396, 0.21, 23.75], ["Ir", 7.848, 3.679, 23.758], ["Ir", 2.959, 7.121, 23.745], ["Ir", 2.956, 1.943, 23.762], ["Ir", 5.397, 5.4, 23.743], ["Al", 0.516, 1.079, 23.768], ["Al", 2.959, 4.531, 23.764], ["Al", 5.4, 7.993, 23.777], ["Al", 5.389, 2.816, 23.766], ["Al", 7.848, 6.259, 23.757], ["O", 5.545, 0.391, 16.707], ["Ir", 6.738, 1.997, 17.528], ["Ir", 1.827, 3.064, 17.108], ["O", 5.053, 6.703, 15.809], ["O", 7.38, 7.846, 14.674], ["Al", 8.64, 7.481, 17.382], ["O", 7.589, 6.163, 16.728], ["Al", 1.379, 4.217, 14.965], ["Al", 3.958, 1.15, 17.281], ["Ir", 4.426, 3.774, 17.293], ["Al", 4.176, 6.32, 17.374], ["Ir", 1.611, 0.317, 17.615], ["O", 2.825, 7.335, 16.468]]}, "run_times": ["r²SCAN relaxation of a bulk crystal, in our DFT code (2 atoms): 9 s on 16 vCPUs (AMD EPYC).", "r²SCAN relaxation of the bulk crystals on their common plane lattice, in our DFT code (2 atoms): 13 s on 16 vCPUs (Intel Xeon).", "search for the stack's forms with the learned potentials PET-MAD-XS and PET-MAD, 7 runs (109 to 111 atoms): 1,170 to 4,838 s each on 16 vCPUs (AMD EPYC, Intel Xeon).", "r²SCAN relaxation of the stack, in our DFT code, 13 runs (107 to 113 atoms): 292 to 1,801 s each on 16 vCPUs (AMD EPYC, Intel Xeon).", "r²SCAN single point of a strained bulk crystal, in our DFT code (2 atoms): 19 s on 16 vCPUs (AMD EPYC).", "r²SCAN single point, in our DFT code, 3 runs (109 to 111 atoms): 581 to 1,888 s each on 32 vCPUs (AMD EPYC, Intel Xeon).", "search for the weakest cut with the learned potentials PET-MAD-XS and PET-MAD, 2 runs (111 atoms): 234 to 270 s each on 16 vCPUs (AMD EPYC).", "r²SCAN relaxation of one of the parted halves, in our DFT code, 13 runs (48 to 63 atoms): 79 to 270 s each on 16 vCPUs (AMD EPYC, Intel Xeon).", "r²SCAN single point, in our DFT code, 3 runs (51 to 60 atoms): 404 to 1,635 s each on 16 vCPUs (AMD EPYC, Intel Xeon).", "PBEsol relaxation of a bulk crystal, in our DFT code (2 atoms): 21 s on 16 vCPUs (Intel Xeon).", "PBEsol single point, in our DFT code, 2 runs (51 to 60 atoms): 167 to 315 s each on 16 vCPUs (AMD EPYC).", "RPBE relaxation of a bulk crystal, in our DFT code (2 atoms): 15 s on 16 vCPUs (AMD EPYC).", "RPBE single point, in our DFT code, 2 runs (51 to 60 atoms): 368 to 2,109 s each on 16 vCPUs (Intel Xeon).", "PBEsol single point, in our DFT code (111 atoms): 298 s on 32 vCPUs (AMD EPYC).", "RPBE single point, in our DFT code (111 atoms): 958 s on 32 vCPUs (Intel Xeon).", "r²SCAN transmission in our DFT code (211 atoms): 97 s on one H100.", "PBEsol transmission in our DFT code (211 atoms): 953 s on 32 vCPUs (Intel Xeon).", "LAK transmission in our DFT code (211 atoms): 1,118 s on 32 vCPUs (AMD EPYC).", "PBEsol+SOC transmission in our DFT code (211 atoms): 397 s on one H100.", "r²SCAN transmission in our DFT code, 2 runs (209 atoms): 2,166 to 2,633 s each on 32 vCPUs (Intel Xeon)."]}